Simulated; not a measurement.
{"formula": "Ba4MnTa3O12", "space_group": "Im-3m", "property": "plasma frequency and Fermi velocity", "method": {"name": "r²SCAN+U (U = 1.7 eV on Mn)", "program": "The DFT code and BoltzTraP2 26.3.1", "known_error": "In our tests on 28 metals, its plasma frequencies missed the measured ones by 13% in the median and were mostly too high, most of all in the magnets Fe and FeSn, at 1.7 and 2.6 times the measured."}, "notes": ["BoltzTraP2 interpolated the bands from 35 irreducible k-points. The sums over the Fermi surface are at 300 K, without spin–orbit coupling. The plasma frequency is Drude's, unscreened. All electrons are taken to have one mean free path λ, which isn't calculated. Correlations that make electrons heavier are left out.", "These figures depend on the U, and this method can leave a real Mott insulator metallic.", "These are the figures of the magnetic order that is given, and can change much with that order.", "The remaining notes are on the crystal's structure and ground state.", "r²SCAN+U can choose the wrong magnetic order, or give one to a crystal that really has none."], "caution": "The crystal's structure or ground state is in some doubt; see the notes after the results.", "values": {"plasma_frequency_eV": 1.95, "rms_fermi_velocity_1e5_m_per_s": 3.53, "resistivity_times_mean_free_path_1e-16_ohm_m2": 46.6, "spin_polarisation_of_current_percent": -100}, "structure": {"cell": {"a": 8.232}, "sites": [["Ba", "8c", 0.25, 0.25, 0.25], ["Mn", "2a", 0, 0, 0], ["Ta", "6b", 0, 0.5, 0.5], ["O", "12d", 0.25, 0, 0.5], ["O", "12e", 0.2637, 0, 0]], "relaxed_in": "r²SCAN+U (U = 1.7 eV on Mn)", "starting_structure": "a calculated one from the Alexandria database"}, "ground_state": {"method": "r²SCAN+U", "program": "dft", "energy_above_hull_meV_per_atom": 42, "magnetic_order": "ferromagnetic"}, "notes_on_the_results": {"notes": ["The mean plasma frequency is 0.06 eV for the majority spin and 1.95 eV for the minority spin, which add in squares. In these sums the two spins have 0.00 and 0.16 states per eV and atom. With one relaxation time, the current's spin polarisation is 100%, in favour of the minority spin.", "The remaining notes are on the crystal's structure and ground state.", "The lowest calculated mixture of competing phases rests on the fitted energy of Mn, with which that metal's compounds are usually off by 0.1 eV for each of its atoms, and seldom by over 0.3. Alloys and other metal-rich compounds of Mn are left out in r²SCAN+U, and one of them might lower the mixture.", "The Mn ions lie on a symmetry axis and, by a rough count from the net moment, may have their d level partly filled. Uniform strains that split it led to no clearly lower state, but no run started from a Jahn–Teller distortion that alternates from ion to ion. So r²SCAN+U could have missed a gap that needs such a distortion, or an order of the orbitals or charges.", "The ground state's Fermi level lies about 0.5 eV above a gap of about 1.1 eV, with 1 electron between them for every 20 atoms.", "The crystal comes out as a metal with its U, which suits insulators: a U favours moments, and an order of charges or orbitals that would open a gap can be missed."]}, "run_times": {"this_property": ["r²SCAN+U single point with band energies, 3 runs (20 atoms, 8×8×8 k-mesh, spin-polarised): from 20 s (bands at 20 k-points) to 44 s (bands at 320 k-points) on 16 vCPUs, summing to 86 s.", "BoltzTraP2, band interpolation and Boltzmann transport, 2 runs (20 atoms, 6 bands): 4 s (20 irreducible k-points) and 4 s (35 irreducible k-points) on 4 vCPUs (AMD EPYC).", "Together these used 23 vCPU-minutes."]}}